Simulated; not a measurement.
{"formula": "Sc4MnRu5", "space_group": "P4/mmm", "property": "orbital make-up of the electronic states", "method": {"name": "r²SCAN, with Löwdin's projections of the states", "program": "our DFT code", "known_error": "In our tests on 61 crystals, our DFT code and VASP agreed within 0.05 eV on a centre and 1 point on a share nine times in ten, but another choice of orbitals often changes a share by 10 to 60% of itself, and typically moves a centre by 0.1 eV, or by 0.3 for an early metal's d and 0.7 for a metal's p."}, "notes": ["Our DFT code projects the states on free atoms' orbitals, made orthogonal by Löwdin's method, and our own script averages over energy, so counts and shares are approximate.", "A shell's centre is the mean energy of the middle 80% of its filled states, over all its element's atoms, and its marks are the means around their 10% and 90% points. Its count includes its share of the bonds, so a formally empty shell has one too.", "Energies are from the Fermi level, and states are counted down to −12 eV, or −17 for Sc 3d. A shell may have gaps between its marks, so its centre is a mean and needn't be a level. Weight in a distant band can pull a mark far out, and the centre too.", "Densities of states are of both spins, and are converged to about 5%, except beside narrow peaks and in dips. Those at the Fermi level are averaged over about 0.1 eV, so beside a steep edge they take in its tail.", "The rest of the states lies in shells that aren't named, such as most elements' outer s, or in no orbital, as between the atoms. Most metals' empty p shells aren't projected on, so their neighbours' counts and shares take in part of that weight.", "The d shell of Sc is wide enough to take in part of the neighbours' states, so its weight in the filled states and at the Fermi level can be too high.", "The remaining notes are on the crystal's structure and ground state.", "r²SCAN can give a metal moments that are too large, or that the real one lacks, and can choose the wrong order."], "values": {"filled_shells": {"Sc 3d": {"electrons_per_atom": 1.8, "centre_eV": -1.9, "lower_mark_eV": -3.4, "upper_mark_eV": -0.5}, "Mn 3d": {"electrons_per_atom": 5.5, "centre_eV": -2.87, "lower_mark_eV": -4.3, "upper_mark_eV": -1.0}, "Ru 4d": {"electrons_per_atom": 7.5, "centre_eV": -1.9, "lower_mark_eV": -3.5, "upper_mark_eV": -0.6}}, "states_at_the_fermi_level_per_eV_per_atom": 0.6, "mean_states_per_eV_per_atom_in_ranges_from_the_fermi_level": {"−1.5 to 0 eV": 1.33, "−0.3 to 0 eV": 0.81, "0 to 0.3 eV": 0.64, "0 to 1.5 eV": 0.42}, "shares_at_the_fermi_level_percent": {"Ru 4d": 50, "Sc 3d": 22, "Mn 3d": 6, "the rest": 21}, "states_at_the_fermi_level_per_eV_per_atom_of_its_element": {"Sc 3d": 0.34, "Mn 3d": 0.35, "Ru 4d": 0.6}}, "structure": {"cell": {"a": 3.156, "c": 15.758}, "sites": [["Sc", "2g", 0, 0, 0.1951], ["Sc", "2g", 0, 0, 0.3982], ["Mn", "1a", 0, 0, 0], ["Ru", "1d", 0.5, 0.5, 0.5], ["Ru", "2h", 0.5, 0.5, 0.0881], ["Ru", "2h", 0.5, 0.5, 0.2948]], "relaxed_in": "r²SCAN", "starting_structure": "a calculated one from the Alexandria database"}, "ground_state": {"method": "r²SCAN", "program": "our DFT code", "energy_above_hull_meV_per_atom": 22, "magnetic_order": "antiferromagnetic"}, "notes_on_the_results": {"notes": ["Within 1.5 eV of the Fermi level the density of states, per eV and atom and averaged over about 0.1 eV, is highest (1.76) at the lower end of that range. Within 1.5 eV of the Fermi level it is lowest (0.17) at +1.15 eV."]}, "run_times": {"this_property": ["Our DFT code, r²SCAN single point with density of states (20 atoms, 198 k-points, 1,155-point k-mesh for the density of states, spin-polarised): 95 s on 16 vCPUs (AMD EPYC)."]}}